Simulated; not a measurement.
{"series": "Loss of Cl from SnClₙH₄₋ₙ as a radical, in the gas", "what_changes": "the number of Cl ligands, n", "about": "These values are gathered from the members' own records, and the series may have further members that aren't given here. A pair of members is compared in the methods that have both. The methods disagree on it if two put it in opposite orders, each by more than any stated margin, and it's otherwise too close to tell if one is within that margin. Signs are counted likewise. A percentage is null where the mean size is within the margin. Agreement between methods doesn't show that they're right.", "quantities": [{"quantity": "the reaction's enthalpy at 298 K, in kJ/mol", "methods_and_checks": ["Single points, in Gaussian bases, on PBE0-D3(BJ) structures, with shared vibrational and spin–orbit terms. CCSD(T) is in a triple-zeta basis, with MP2's correction to quadruple zeta. A member may never have been made. The check that follows covers only the members that are marked as within it. On 36 measured main-group bond enthalpies (nearly all to H, halogens or alkyls, and none of them to Ga or In), ωB97M-V is off by a mean of 10 kJ/mol (3.1%), and passes the marks that were set beforehand."], "members": [{"member": "SnH3Cl", "note": "It's within the check.", "ωB97M-V": 388.5, "PBE0-D3(BJ)": 384.4, "r²SCAN-D4": 383.3, "ωB97M(2)": 388.0, "CCSD(T)": 381.6}, {"member": "SnH2Cl2", "note": "It's within the check.", "ωB97M-V": 381.6, "PBE0-D3(BJ)": 377.0, "r²SCAN-D4": 375.9, "ωB97M(2)": 383.0, "CCSD(T)": 377.0}, {"member": "SnHCl3", "note": "It's within the check.", "ωB97M-V": 366.5, "PBE0-D3(BJ)": 360.1, "r²SCAN-D4": 358.3, "ωB97M(2)": 368.9, "CCSD(T)": 363.0}, {"member": "SnCl4", "note": "It's within the check.", "ωB97M-V": 348.8, "PBE0-D3(BJ)": 341.0, "r²SCAN-D4": 339.5, "ωB97M(2)": 352.1, "CCSD(T)": 346.0}], "agreement": {"margin": 4.0, "all methods": {"on_each_member's_sign": {"agree": 4, "disagree": 0}, "on_each_pair's_order": {"agree": 6, "disagree": 0}}, "PBE0-D3(BJ) against ωB97M-V": {"on_each_member's_sign": {"agree": 4, "disagree": 0}, "on_each_pair's_order": {"agree": 6, "disagree": 0}, "mean_difference": -5.73, "mean_absolute_difference_as_percent_of_the_mean_size": 1.5, "mean_absolute_difference_in_changes_between_members_as_percent_of_their_mean_size": 9.6}, "r²SCAN-D4 against ωB97M-V": {"on_each_member's_sign": {"agree": 4, "disagree": 0}, "on_each_pair's_order": {"agree": 6, "disagree": 0}, "mean_difference": -7.1, "mean_absolute_difference_as_percent_of_the_mean_size": 1.9, "mean_absolute_difference_in_changes_between_members_as_percent_of_their_mean_size": 11.0}, "ωB97M(2) against ωB97M-V": {"on_each_member's_sign": {"agree": 4, "disagree": 0}, "on_each_pair's_order": {"agree": 6, "disagree": 0}, "mean_difference": 1.65, "mean_absolute_difference_as_percent_of_the_mean_size": 0.5, "mean_absolute_difference_in_changes_between_members_as_percent_of_their_mean_size": 9.2}, "CCSD(T) against ωB97M-V": {"on_each_member's_sign": {"agree": 4, "disagree": 0}, "on_each_pair's_order": {"agree": 6, "disagree": 0}, "mean_difference": -4.45, "mean_absolute_difference_as_percent_of_the_mean_size": 1.2, "mean_absolute_difference_in_changes_between_members_as_percent_of_their_mean_size": 10.0}}}, {"quantity": "the length of the bond that breaks, in Å", "methods_and_checks": ["Relaxed in PBE0-D3(BJ), in the DFT code. On 33 measured gas-phase bond lengths, PBE0-D3(BJ) is off by a mean of 0.009 Å (0.5%), and passes the marks that were set beforehand."], "members": [{"member": "SnH3Cl", "PBE0-D3(BJ)": 2.336}, {"member": "SnH2Cl2", "PBE0-D3(BJ)": 2.319}, {"member": "SnHCl3", "PBE0-D3(BJ)": 2.302}, {"member": "SnCl4", "PBE0-D3(BJ)": 2.29}]}]}